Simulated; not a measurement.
{"formula": "Zn2NiSbO6", "space_group": "P2_1/m", "property": "relaxed structure and formation energy", "method": {"name": "r²SCAN+U (U = 2.4 eV on Ni)", "program": "dft", "known_error": "On oxides and halides with a U in our tests, it missed measured formation enthalpies by 0.03 eV per atom and volumes by 1% on average. Its competing phases and elements may have used any of our builds. Put on one zero, their energies agreed within 0.13 meV per atom in nine of ten, but about one magnetic run in fifty ended in another state."}, "notes": ["A learned potential took the relaxation's first steps, and DFT finished it. No distortion of lower symmetry was looked for, except any that an order of spins or orbitals brings, so the crystal may be unstable against one.", "The values with spin–orbit coupling rest on a further run, with no atom moved and the spins started along c. All the others leave it out.", "The hull is built from a list of measured and predicted phases of these elements, in the same method. Most of those were relaxed by a learned potential and then loosely by DFT, which in a few left the potential's cell as it was.", "The energies of the metals with a U, and of O₂, F₂ and Cl₂, each have a shift that is fitted to measured formation enthalpies.", "A label such as Zn1 counts that element's sites, in the structure's order.", "The formation energy is relative to hcp Zn, Ni's fitted energy, rhombohedral Sb and O₂'s fitted energy.", "Our list of phases has no other structure of this formula, so none was compared.", "The relaxed crystal is itself among the listed phases, one from the Materials Project.", "Its gap is called direct or indirect in the zone of the magnetic cell, which is twice as large as the crystal's primitive cell and folds its bands.", "In our tests on oxides, the gap in r²SCAN with a U missed measured ones by 0.5 eV on average, and was about as often too wide as too narrow.", "r²SCAN+U can choose the wrong magnetic order, or give one to a crystal that really has none."], "caution": "Some of these results are doubtful; see the notes after them.", "structure": {"cell": {"a": 5.186, "b": 7.522, "c": 5.219, "beta": 93.46}, "sites": [["Zn", "2e", 0.0174, 0.25, 0.5341], ["Zn", "2e", 0.5568, 0.25, 0.0203], ["Ni", "2a", 0, 0, 0], ["Sb", "2d", 0.5, 0, 0.5], ["O", "2e", 0.4152, 0.25, 0.6268], ["O", "2e", 0.9199, 0.25, 0.8941], ["O", "4f", 0.1895, 0.5698, 0.6642], ["O", "4f", 0.3204, 0.0624, 0.1674]], "relaxed_in": "r²SCAN+U (U = 2.4 eV on Ni)", "before_relaxation": {"source": "a calculated one from the Alexandria database", "space_group": "P2_1/m", "cell": {"a": 5.269, "b": 7.647, "c": 5.32, "beta": 92.56}, "sites": [["Zn", "2e", 0.0157, 0.25, 0.5384], ["Zn", "2e", 0.5519, 0.25, 0.0141], ["Ni", "2a", 0, 0, 0], ["Sb", "2d", 0.5, 0, 0.5], ["O", "2e", 0.4131, 0.25, 0.627], ["O", "2e", 0.916, 0.25, 0.897], ["O", "4f", 0.1832, 0.5674, 0.6595], ["O", "4f", 0.3281, 0.062, 0.1701]]}}, "values": {"formation_energy_eV_per_atom": -1.417, "energy_above_hull_meV_per_atom": 134, "band_gap_eV": 0.06, "gap_is_direct": false, "least_direct_gap_eV": 0.27, "density_g_per_cm3": 6.66, "volume_Å3_per_atom": 10.16, "magnetic_order": "antiferromagnetic", "kind_of_order_is_decided_in_this_method": false, "net_moment_μB_per_formula_unit": 0.0, "formation_energy_with_spin_orbit_eV_per_atom": -1.413, "band_gap_with_spin_orbit_eV": 0.07, "dimensions_of_bonding": 3, "is_polar": false, "nearest_neighbours_Å": {"Ni–O": 1.89, "Sb–O": 1.94, "Zn–O": 1.97}, "neighbours": {"Zn1": "6 O (4 at 1.97 to 2.09 and 2 at 2.64 Å) [2 more O at 2.91 Å]", "Zn2": "8 O (4 at 2.03 to 2.14 and 4 at 2.45 to 2.64 Å)", "Ni": "6 O (2 at 1.89, 2 at 2.00 and 2 at 2.13 Å) [NiO₆ octahedron, uneven bonds, angles 84 to 96°]", "Sb": "6 O (2 at 1.94, 2 at 1.98 and 2 at 2.05 Å) [SbO₆ octahedron, angles 85 to 95°]", "O1": "2 Sb at 2.05 Å and 2 Zn at 2.09 and 2.14 Å", "O2": "2 Zn at 1.97 and 2.03 Å and 2 Ni at 2.00 Å", "O3": "1 Sb at 1.94 Å, 3 Zn (1 at 1.98, 1 at 2.45 and 1 at 2.64 Å) and 1 Ni at 2.13 Å", "O4": "1 Ni at 1.89 Å, 1 Sb at 1.98 Å and 2 Zn at 2.05 and 2.64 Å"}, "shortest_distances_of_other_pairs_Å": {"Zn–Ni": 2.98, "Zn–Sb": 3.14, "Zn–Zn": 3.48, "Ni–Sb": 3.57, "Ni–Ni": 3.76, "Sb–Sb": 3.76}, "lowest_mixture_of_other_formulas": [{"formula": "Zn7Sb2O12", "space_group": "Cmme", "share_of_atoms": 0.431, "formation_energy_eV_per_atom": -1.715}, {"formula": "Zn2Ni3SbO8", "space_group": "R-3m", "share_of_atoms": 0.395, "formation_energy_eV_per_atom": -1.489, "structure_is_from": "our own calculations"}, {"formula": "NiSb2O6", "space_group": "P4_2/mnm", "share_of_atoms": 0.139, "formation_energy_eV_per_atom": -1.619, "structure_is_from": "the Materials Project"}, {"formula": "O2", "share_of_atoms": 0.036}], "energy_above_that_mixture_meV_per_atom": 134}, "notes_on_the_results": {"notes": ["Through its 6 O, Zn1 shares edges with 3 Zn, 2 Ni and 2 Sb, and corners with 4 Zn (Zn–O–Zn 120 to 147°), 2 Ni and 2 Sb. Through its 8 O, Zn2 shares faces with 2 Ni, edges with 3 Zn and 4 Sb, and corners with 4 Zn and 2 Ni. Through its 6 O, Ni shares faces with 2 Zn, edges with 2 Zn, and corners with 4 Zn, 2 Ni (Ni–O–Ni 141°) and 4 Sb. Through its 6 O, Sb shares edges with 6 Zn, and corners with 2 Zn, 4 Ni and 2 Sb (Sb–O–Sb 133°).", "The magnetic order is undecided, since the lowest states are too close to rank with confidence.", "Occupations of the d shells' natural orbitals, out of 1 for each spin, with U = 2.4 eV on Ni: Ni, majority 1.00 × 2, 0.99 × 2, 0.69 and minority 1.00 × 2, 0.99, 0.29, 0.18.", "The electrons with a U may settle in several states, and this is the lowest that a search found in this cell.", "Spin–orbit coupling changes the gap by at most a third, and on average narrows the direct gaps by under a third of the least one, so the bands are taken not to be inverted by it. Its band edges weren't searched for again with spin–orbit coupling, so its gap with that may be too wide."]}, "run_times": {"relaxation_and_ground_state": ["The learned potential PET-OMat, first guess at the structure, which DFT may not use (20 atoms): 12 s on 4 vCPUs (AMD EPYC).", "r²SCAN+U single point, 4 runs (20 atoms, spin-polarised): from 21 s (36 k-points) to 35 s (48 k-points) on 4 vCPUs (AMD EPYC), summing to 1.8 min.", "r²SCAN+U single point, 23 runs: from 9 s (40 atoms, 16 k-points, spin-polarised, light settings) to 55 s (40 atoms, 240 k-points, spin-polarised) on 16 vCPUs, summing to 8.9 min.", "r²SCAN+U search for the lowest filling of the orbitals, 3 runs (spin-polarised, light settings): from 34 s (40 atoms, 8 k-points) to 54 s (20 atoms, 12 k-points) on 4 vCPUs (AMD EPYC), summing to 2.2 min.", "r²SCAN+U relaxation (20 atoms, 200 k-points, spin-polarised, 7 steps): 42 s on 16 vCPUs (AMD EPYC).", "r²SCAN+U single point with band energies, 4 runs (40 atoms, spin-polarised): from 30 s (72 k-points, bands at 14 k-points) to 2.0 min (240 k-points, bands at 175 k-points) on 16 vCPUs (AMD EPYC), summing to 4.8 min.", "r²SCAN+U+SOC single point with band energies (40 atoms, 72 k-points, bands at 14 k-points): 2.5 min on 16 vCPUs (AMD EPYC).", "Together these used 4.8 vCPU-hours."]}}